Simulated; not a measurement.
{"material": "amorphous Ti₆₄Zr₃₆ oxide", "family": "amorphous high-κ oxides", "design": {"base": "Zr", "second": "Ti", "second_percent": 64, "third": null, "third_percent": 0, "fourth": null, "fourth_percent": 0, "nitrogen": 0}, "nominal_atomic_percent": {"O": 66.67, "Ti": 21.33, "Zr": 12.0}, "method": "One cell of this glass, which learned potentials quenched from the melt and DFT then relaxed. One cell's values scatter about the glass's. Springs kept the hot anions from pairing. So fast a quench leaves more disorder than a real glass has, and the composition may really crystallise or unmix. VASP then calculated the cells in r²SCAN+rVV10 at one k-point, without spin. A cell counts as relaxed if no force is over 0.15 eV/Å. A learned potential proposes how the ions follow a strain or a field, and directions in which it slides are pinned. That can leave one cell's modulus a fifth too high. The moduli are Voigt's averages, an upper bound. Neighbours are counted within 1.32 times the cation's usual distance to its three nearest anions, and their means are over the cations. The mean bond length averages each kind of bond's median. The formation energy is from the elements' crystals and molecules, whose runs had their own cutoff and k-meshes, with no correction. The electrons' responses are plain r²SCAN's. The spectrum is of independent electrons on a finer mesh, with the empty bands raised by HSE06's shift. Tauc's line is fitted where α is 30,000 to 200,000 per cm, and no gap is given where it ends well below the cells' lowest transitions. The index is at 633 nm, from ε∞ in a finite field, with that spectrum's dispersion.", "check_against_measurements": {"summary": "Against measurements on dense films and bulk glasses of oxides and oxynitrides, this method's mean error, and its root-mean-square error in a change, were: density 1% low and 5% (45 cases); Young's modulus 18% low and 21% (29 cases); index 1% high and 3% (34 cases); dielectric constant κ 3% low and 37% (76 cases); Tauc gap 13% low and 23% (31 cases, and 1 with no value). Over amorphous materials of all sorts, they were 1% high and 2% for 50 bond lengths, and 1% high and 13% for 53 coordination numbers. No formation energy or thermal conductivity was compared.", "properties": {"density": {"bar": "met", "least_change_taken_as_resolved": "12%"}, "Young's modulus": {"bar": "missed, with an error in a change of 21% (23% among films), against a bar of 11% and 64% for predicting no change", "least_change_taken_as_resolved": "26%"}, "refractive index": {"bar": "missed, with an error in a change of 4.1% among films, against a bar of 3.5% and 19% for predicting no change", "least_change_taken_as_resolved": "7%"}, "dielectric constant κ": {"bar": "missed, with an error in a change of 37% (45% among films), against a bar of 15% and 90% for predicting no change", "least_change_taken_as_resolved": "57%"}, "Tauc gap": {"bar": "missed, with an error in a change of 23%, against a bar of 9% and 39% for predicting no change", "least_change_taken_as_resolved": "26%"}, "mean bond length": {"bar": "missed, with an error in a change of 2.7% among films, against a bar of 2% and 22% for predicting no change", "least_change_taken_as_resolved": "4%"}, "mean coordination number": {"bar": "missed, with an error in a change of 13% (15% among films), against a bar of 10% and 69% for predicting no change", "least_change_taken_as_resolved": "17%"}}}, "known_limit": "In the comparison with measurements, five of nine films with much La or Zr had a calculated κ of 1.6 to 1.8 times the measured one, though two of LaLuO₃ had a third too little. So a rise in κ that comes from adding either may not be real.", "atoms_in_the_cell": {"O": 66, "Ti": 21, "Zr": 12}, "density_g_per_cm3": 4.479, "youngs_modulus_gpa": 131.053, "mean_coordination": 6.152, "mean_bond_length_angstrom": 2.026, "formation_energy_ev_per_atom": -3.434, "static_dielectric_constant": 24.033, "refractive_index": 2.313, "tauc_gap_ev": 4.272, "bulk_modulus_gpa": 129.12, "shear_modulus_gpa": 49.237, "electronic_dielectric_constant": 5.08, "hse06_gap_between_levels_at_gamma_ev": 4.297, "failures": [], "structure_from_the_learned_potential": {"cubic_cell_side_angstrom": 10.549, "positions_angstrom": {"O": [[5.693, 9.017, 1.566], [7.748, 8.138, 0.012], [2.597, 3.489, 9.492], [7.089, 10.548, 2.937], [9.763, 8.975, 8.546], [6.101, 1.522, 8.206], [0.406, 0.797, 8.474], [3.657, 2.809, 4.235], [5.459, 4.406, 7.724], [8.637, 8.082, 2.506], [1.137, 10.528, 2.997], [1.109, 1.155, 0.319], [4.365, 10.545, 4.95], [8.209, 2.918, 8.442], [9.121, 1.633, 3.234], [5.134, 9.527, 7.2], [3.776, 5.393, 4.458], [6.092, 0.608, 0.362], [6.524, 6.483, 1.727], [5.987, 4.263, 5.099], [9.843, 5.537, 8.456], [1.701, 6.434, 9.52], [9.507, 4.259, 4.588], [1.257, 7.604, 2.665], [9.684, 0.791, 6.401], [3.754, 7.121, 8.013], [6.699, 9.629, 5.125], [10.308, 7.28, 4.563], [7.676, 6.426, 4.317], [3.008, 4.018, 7.032], [2.517, 9.516, 0.127], [0.084, 2.87, 1.718], [8.007, 3.136, 0.444], [9.485, 9.741, 4.444], [9.754, 5.477, 1.906], [2.116, 9.163, 8.304], [5.727, 6.89, 6.208], [0.937, 5.572, 6.22], [7.129, 4.235, 2.635], [0.236, 3.797, 9.904], [1.834, 10.546, 5.602], [1.18, 2.216, 4.848], [5.493, 3.09, 10.11], [3.262, 7.149, 0.86], [5.304, 5.96, 10.015], [1.523, 4.679, 3.821], [7.951, 5.524, 10.219], [3.704, 1.046, 10.004], [2.826, 7.93, 5.412], [8.124, 4.949, 6.625], [8.564, 7.573, 6.663], [4.893, 2.236, 6.408], [2.788, 1.096, 7.73], [5.107, 7.823, 3.682], [7.285, 1.644, 5.549], [2.051, 4.688, 1.331], [7.528, 10.099, 7.374], [8.373, 0.509, 9.88], [10.002, 7.212, 0.158], [4.673, 4.759, 2.14], [6.763, 7.459, 8.361], [9.632, 10.053, 1.554], [0.465, 3.182, 7.089], [2.669, 2.402, 2.081], [3.981, 10.515, 2.46], [4.695, 8.648, 9.956]], "Ti": [[4.306, 10.223, 0.597], [0.071, 0.95, 1.94], [1.636, 2.975, 0.544], [0.824, 1.295, 6.652], [8.205, 0.469, 4.379], [9.045, 4.137, 9.51], [0.594, 3.88, 5.303], [5.362, 6.285, 8.024], [2.01, 0.281, 9.358], [3.11, 4.078, 2.851], [6.833, 8.295, 6.588], [5.063, 7.346, 0.721], [5.439, 9.547, 3.506], [5.95, 0.48, 6.48], [8.492, 6.764, 1.274], [2.912, 7.913, 9.497], [4.227, 3.882, 5.623], [9.157, 0.023, 8.162], [8.934, 6.161, 5.46], [10.216, 8.729, 3.201], [6.994, 1.845, 9.836]], "Zr": [[1.702, 6.632, 4.561], [7.632, 9.853, 0.983], [5.797, 5.845, 3.75], [1.112, 6.419, 1.023], [1.331, 4.725, 8.25], [7.008, 3.384, 6.721], [8.795, 7.274, 8.866], [9.017, 3.678, 2.683], [3.214, 9.41, 6.569], [2.751, 0.935, 3.922], [4.152, 2.586, 8.44], [6.289, 4.515, 0.731]]}}, "structure_relaxed_by_dft": {"cubic_cell_side_angstrom": 10.537, "positions_angstrom": {"O": [[5.691, 9.024, 1.562], [7.726, 8.121, 0.018], [2.581, 3.47, 9.481], [7.1, 0.007, 2.943], [9.761, 8.956, 8.536], [6.095, 1.509, 8.198], [0.397, 0.79, 8.452], [3.667, 2.792, 4.231], [5.455, 4.401, 7.714], [8.663, 8.1, 2.489], [1.129, 10.465, 3.01], [1.126, 1.15, 0.314], [4.371, 0.013, 4.966], [8.181, 2.943, 8.449], [9.132, 1.624, 3.277], [5.143, 9.504, 7.192], [3.746, 5.378, 4.444], [6.093, 0.623, 0.378], [6.504, 6.5, 1.722], [5.974, 4.265, 5.095], [9.822, 5.524, 8.443], [1.712, 6.419, 9.501], [9.482, 4.252, 4.576], [1.272, 7.56, 2.657], [9.654, 0.783, 6.378], [3.749, 7.15, 7.988], [6.701, 9.62, 5.112], [10.316, 7.266, 4.551], [7.664, 6.454, 4.309], [3.011, 4.033, 7.036], [2.509, 9.508, 0.131], [0.059, 2.854, 1.695], [7.984, 3.124, 0.47], [9.472, 9.687, 4.466], [9.738, 5.466, 1.898], [2.119, 9.161, 8.292], [5.716, 6.867, 6.188], [0.939, 5.557, 6.206], [7.127, 4.288, 2.634], [0.247, 3.828, 9.916], [1.817, 10.509, 5.601], [1.178, 2.196, 4.849], [5.482, 3.091, 10.09], [3.263, 7.147, 0.85], [5.292, 5.958, 9.995], [1.496, 4.64, 3.801], [7.928, 5.519, 10.208], [3.711, 1.041, 9.982], [2.838, 7.924, 5.371], [8.114, 4.963, 6.605], [8.56, 7.574, 6.654], [4.881, 2.237, 6.4], [2.773, 1.098, 7.709], [5.122, 7.829, 3.688], [7.266, 1.64, 5.561], [2.075, 4.671, 1.324], [7.523, 10.066, 7.355], [8.352, 0.505, 9.85], [9.988, 7.194, 0.148], [4.668, 4.729, 2.146], [6.744, 7.458, 8.337], [9.629, 10.08, 1.537], [0.464, 3.17, 7.081], [2.602, 2.373, 2.115], [3.981, 10.51, 2.464], [4.692, 8.661, 9.938]], "Ti": [[4.304, 10.221, 0.607], [0.102, 0.951, 1.936], [1.621, 2.985, 0.534], [0.829, 1.271, 6.626], [8.224, 0.459, 4.421], [9.033, 4.144, 9.524], [0.574, 3.861, 5.3], [5.353, 6.284, 7.981], [2.009, 0.287, 9.341], [3.098, 4.051, 2.862], [6.835, 8.296, 6.56], [5.065, 7.35, 0.702], [5.449, 9.553, 3.498], [5.926, 0.487, 6.478], [8.477, 6.767, 1.302], [2.905, 7.909, 9.486], [4.222, 3.873, 5.628], [9.149, 0.013, 8.147], [8.933, 6.176, 5.443], [10.26, 8.742, 3.207], [6.982, 1.852, 9.832]], "Zr": [[1.728, 6.593, 4.548], [7.623, 9.847, 0.987], [5.787, 5.851, 3.752], [1.106, 6.398, 1.007], [1.327, 4.724, 8.228], [7.007, 3.391, 6.718], [8.773, 7.261, 8.863], [8.994, 3.655, 2.67], [3.221, 9.368, 6.567], [2.75, 0.926, 3.926], [4.146, 2.58, 8.438], [6.264, 4.518, 0.734]]}}, "run_times": ["melt and quench on the learned potential PET-MAD-S 1.6 (with VASP's single points, to correct its pressure), 6 runs (99 to 102 atoms): 3,569 to 9,326 s each on 4 vCPUs (AMD EPYC, Intel Xeon).", "r²SCAN+rVV10 relaxation in VASP, 6 runs (99 to 102 atoms): 279 to 14,910 s each on 16 vCPUs (AMD EPYC, Intel Xeon).", "r²SCAN response to a field in VASP, 4 runs (99 to 102 atoms): 1,264 to 2,320 s each on 16 vCPUs (AMD EPYC, Intel Xeon).", "r²SCAN+rVV10 force constants in VASP, 4 runs (99 to 102 atoms): 952 to 2,000 s each on 16 vCPUs (AMD EPYC).", "r²SCAN+rVV10 elastic constants in VASP, 5 runs (99 to 102 atoms): 816 to 3,364 s each on 16 vCPUs (AMD EPYC, Intel Xeon).", "HSE06 levels in VASP, 4 runs (99 to 102 atoms): 198 to 463 s each on 16 vCPUs (AMD EPYC, Intel Xeon).", "r²SCAN optical spectrum in VASP, 4 runs (99 to 102 atoms): 830 to 1,517 s each on 16 vCPUs (AMD EPYC, Intel Xeon)."]}